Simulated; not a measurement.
{"material": "amorphous Ta₅₂Sc₂₆Hf₁₇Si₅ oxide", "nominal_atomic_percent": {"Hf": 5.43, "O": 68.05, "Sc": 8.31, "Si": 1.6, "Ta": 16.61}, "how_its_cells_were_made": "The learned potential PET-MAD-S 1.6 cooled 6 melts of about 98 atoms (starting temperature 3800 to 4500 K) at 85 to 98 K/ps, with its pressure corrected to DFT's, to 45% of their starting temperature, and then to 300 K in a few ps. VASP, in r²SCAN+rVV10 without spin, then relaxed each glass's atoms and volume at 0 K. Springs kept the hot anions from pairing. So fast a quench leaves more disorder than a real glass has, and the composition may really crystallise or unmix.", "cells": 6, "density": {"method": "The volume that VASP's r²SCAN+rVV10 gave after the learned potential's quench.", "known_error": "It was 4% from the measured density (root mean square) in 45 oxide glasses and dense films.", "g_per_cm3": 7.15}, "thermal_conductivity": {"method": "Calculated by the harmonic theory of Allen and Feldman, in r²SCAN+rVV10 without spin, by our plane-wave PAW DFT code. That relaxed each cell's atoms again at its volume, to 0.003 eV/Å, and found its force constants by perturbation theory, at 500 eV and Γ. They were interpolated to 4×4×4 wavevectors, with the long-ranged forces of the Born charges. A mode's diffusivity sums its couplings to the others by the heat flux, and we gave that sum's delta function a Gaussian's standard deviation of 1.1 to 1.2 meV, which is four spacings of the lower half of the modes. The modes have Bose–Einstein statistics, and the structure is frozen at every temperature. Anharmonicity, the long free paths of sound waves, any electrons' heat and a film's interfaces are left out.", "known_error": "It usually reads low, and it failed its check on films. For about 55 bulk oxide glasses at room temperature, it gave a median 0.8 of the measured value, and 0.65 to 1.1 for eight in ten. About a quarter of those were measured as diffusivities, which we multiplied by our own heat capacities. For 19 oxide and nitride films the median was 0.8 too, but that range was 0.5 to 1.6, and it predicted the changes between one laboratory's films no better than assuming none. In–Zn and In–Ga–Zn oxides read 0.45 to 0.75, and no oxide of Hf or Zr could be checked. Other temperatures are nearly unchecked, and the cold values can be much lower still, as Si₃N₄'s was at 100 K.", "numerical_tests": "In tests on three to fourteen oxide cells each, other k-points, a higher cutoff or HSE06 moved the value at 300 K by under 2%. Twice the atoms moved Al₂O₃'s by 2%, and SiO₂'s by −1 ± 8%. VASP's force constants, with our own sum, agreed within 3% in two cells.", "cautions": ["Some of these results are doubtful; see the notes after them."], "at_300_k_w_per_m_k": 0.786, "its_standard_error_over_the_cells": 0.02, "by_cell_at_300_k_w_per_m_k": {"1": 0.742, "2": 0.747, "3": 0.811, "4": 0.82, "5": 0.753, "6": 0.845}, "thermal_diffusivity_at_300_k_mm2_per_s": 0.328, "by_temperature_w_per_m_k": {"100 K": 0.381, "150 K": 0.531, "200 K": 0.643, "250 K": 0.726, "300 K": 0.786, "400 K": 0.864, "500 K": 0.909, "600 K": 0.936}, "notes_on_the_results": {"cautions": ["In cells 2 and 4, some interpolated modes away from Γ are imaginary, and are left out."]}}, "minimum_thermal_conductivity": {"method": "Cahill and Pohl's formula, for comparison, with the speeds of sound from Voigt's averages of VASP's r²SCAN+rVV10 elastic constants. For those a learned potential proposed how the ions follow a strain.", "known_error": "For about 75 oxides and nitrides, the value at 300 K was a median 1.0 times the measured one, and 0.7 to 1.6 for eight in ten. Such cells' Young's moduli average about a fifth under the measured ones, so the speeds are probably a tenth low.", "longitudinal_and_transverse_speeds_km_per_s": [4.63, 2.44], "at_300_k_w_per_m_k": 0.88, "at_high_temperature_w_per_m_k": 0.97}, "thermodynamics": {"method": "Our harmonic sums over the same r²SCAN+rVV10 modes of our DFT code, at constant volume.", "known_error": "They weren't checked against measurements. They leave out anharmonicity, expansion, the glass transition and the configurational entropy.", "heat_capacity_j_per_g_k": {"100 K": 0.137, "150 K": 0.207, "200 K": 0.263, "250 K": 0.304, "300 K": 0.336, "400 K": 0.377, "500 K": 0.401, "600 K": 0.416}, "vibrational_entropy_at_300_k_j_per_k_and_mole_of_atoms": 19.3, "zero_point_energy_mev_per_atom": 72.4}, "vibrations": {"method": "Our sums over the same harmonic r²SCAN+rVV10 modes and Allen–Feldman diffusivities of our DFT code, with the cells pooled. A participation ratio is 1 where all atoms share a mode's energy equally.", "known_error": "They weren't checked against measurements. In four cells of various glasses, VASP's wavenumbers agreed within about 5 cm⁻¹ (root mean square). So small a cell describes the lowest band poorly, and overstates a localised mode's participation ratio.", "columns": ["per cent of the modes", "their mean diffusivity in mm²/s", "per cent of the conductivity at 300 K", "their mean participation ratio at Γ", "per cent of the infrared intensity at Γ, by the Born charges of every cell"], "by_wavenumber_per_cm": {"0 to 100": [9.3, 0.537, 20.6, 0.22, 0.8], "100 to 200": [16.8, 0.346, 23.1, 0.32, 4.5], "200 to 300": [16.5, 0.311, 18.9, 0.39, 13.9], "300 to 400": [14.6, 0.292, 14.1, 0.38, 18.3], "400 to 500": [13.0, 0.251, 9.4, 0.32, 18.1], "500 to 600": [9.7, 0.25, 5.8, 0.25, 16.3], "600 to 700": [7.6, 0.277, 4.1, 0.24, 12.7], "700 to 800": [4.7, 0.311, 2.3, 0.21, 6.8], "800 to 900": [4.2, 0.239, 1.2, 0.17, 4.0], "900 to 1000": [2.8, 0.121, 0.3, 0.08, 3.1], "1000 to 1100": [0.8, 0.105, 0.1, 0.04, 1.4]}}, "dielectric_response": {"method": "Perturbation theory in r²SCAN+rVV10 by our DFT code, on a shifted 2×2×2 mesh, with the ions' part from the harmonic modes at Γ. One soft mode can dominate that part in a cell, so these are medians over every cell.", "known_error": "These weren't themselves checked against measurements. In 356 oxide cells both constants were a median 2% above those of a method in VASP, whose static constant erred by about 25% against measured oxides. That one was 1.6 to 1.8 times too high for five of nine films with much La or Zr, and only 0.4 to 0.6 of the four highest measured constants, those of Nb₂O₅, SrTa₂O₆, LaLuO₃ and a bismuth borate.", "electronic_dielectric_constant": 4.31, "static_dielectric_constant": 20.3, "mean_born_charges_e": {"Hf": 5.18, "O": -2.44, "Sc": 3.99, "Si": 3.76, "Ta": 5.94}}, "run_times": ["r²SCAN+rVV10 relaxation, perturbation theory with a field and Allen–Feldman sums in our DFT code, 6 runs (97 to 103 atoms): 481 to 655 s each on 16 vCPUs (AMD EPYC)."]}